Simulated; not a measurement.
{"formula": "MgGeF4", "space_group": "C2", "property": "one free layer's structure and bands, and the energy to peel it off the crystal", "method": {"name": "r²SCAN+rVV10, with HSE06 for the gap that is marked so", "program": "dft", "known_error": "In our tests its exfoliation energies lay within the wide scatter of measurements for three crystals and 35% under the one measurement for a fourth, the gaps of 11 monolayers were on average a fifth narrower than tunnelling spectra give on a substrate (which itself narrows them), and the ionisation energies of three dichalcogenides were within 0.15 eV of the usual values on a substrate, so that with the narrow gaps their affinities came out 0.4 to 0.6 eV too large, while wide-gap BN's ionisation energy was 1.5 eV too small. Those tests were all without HSE06."}, "notes": ["X lies along the layer's a, and Y along its b.", "The layer's values leave out spin–orbit coupling.", "The shortest contact between the crystal's layers is F–F.", "The layer was relaxed with about 14 Å of vacuum between its images, keeping its symmetry, and wasn't tested for distortions or unstable vibrations. Its cell is converged to about 0.3% by its stress, with any steps made between relaxations in fixed cells.", "The space group and the ground state are the bulk crystal's, as are the sizes of the errors in the later notes, though their warnings about the method hold for the layer too.", "The remaining notes are on the crystal's structure and ground state.", "The gap of a halide in r²SCAN+rVV10 is typically 25 to 35% too narrow, by our tests."], "caution": "Some of these results are doubtful; see the notes after them.", "values": {"exfoliation_energy_meV_per_Å2": 20.3, "exfoliation_energy_meV_per_atom": 44, "layer_band_gap_eV": 5.93, "layer_gap_is_direct": true, "layer_valence_top_at": "X", "layer_conduction_bottom_at": "X", "layer_band_gap_hse06_eV": 6.64, "layer_ionisation_energy_eV": 7.35, "layer_electron_affinity_eV": 1.42, "layer_magnetic_order": "none", "layer_thickness_between_outermost_nuclei_Å": 4.81, "layer_strain_when_freed_percent": {"least": 0.1, "greatest": 0.8}, "layer_spacing_in_the_crystal_Å": 6.3, "shortest_contact_between_layers_Å": 2.84}, "structure": {"free_layer": {"layer_group_in_its_standard_setting": "p211", "cell": {"a": 4.691, "b": 5.597, "gamma": 90.0}, "columns": ["element", "x", "y", "height_Å"], "atoms": [["Mg", 0.0, 0.445, 0.0], ["Mg", 0.5, 0.0043, 0.0], ["Ge", 0.9751, 0.7981, -2.404], ["Ge", 0.0249, 0.7981, 2.404], ["F", 0.1686, 0.5311, -1.791], ["F", 0.2564, 0.9799, -1.636], ["F", 0.7452, 0.23, -0.814], ["F", 0.7638, 0.7459, -0.767], ["F", 0.2362, 0.7459, 0.767], ["F", 0.2548, 0.23, 0.814], ["F", 0.7436, 0.9799, 1.636], ["F", 0.8314, 0.5311, 1.791]], "relaxed_in": "r²SCAN+rVV10"}, "bulk_crystal": {"cell": {"a": 13.432, "b": 5.554, "c": 4.689, "beta": 110.22}, "sites": [["Mg", "2a", 0, 0, 0], ["Mg", "2b", 0, 0.4521, 0.5], ["Ge", "4c", 0.1938, 0.8059, 0.6624], ["F", "4c", 0.0592, 0.7438, 0.3224], ["F", "4c", 0.063, 0.2302, 0.3086], ["F", "4c", 0.1321, 0.9841, 0.8923], ["F", "4c", 0.1454, 0.5323, 0.8095]], "relaxed_in": "r²SCAN+rVV10", "starting_structure": "a calculated one from the Alexandria database"}}, "ground_state": {"method": "r²SCAN+rVV10", "program": "dft", "energy_above_hull_meV_per_atom": 92, "magnetic_order": "none"}, "notes_on_the_results": {"notes": ["Where the edges lie is less sure than the gap, since other valleys may come close.", "In HSE06, by the DFT code, at the same positions and without spin–orbit coupling, the layer's gap is 6.64 eV, direct or nearly so. The crystal's gap in HSE06 is 5.67 eV.", "The remaining notes are on the crystal's structure and ground state.", "The crystal's relaxation began in space group P1 with 12 atoms in the primitive cell, and ended within 0.03 Å of the higher symmetry of space group C2."]}, "run_times": {"this_property": ["r²SCAN+rVV10 single point, 5 runs (12 atoms): from 16 s (100 k-points) to 23 s (20 k-points, cell with vacuum) on 4 vCPUs (AMD EPYC), summing to 98 s.", "r²SCAN+rVV10 relaxation in a fixed cell, 4 runs (12 atoms, 20 k-points, cell with vacuum): from 8 s (4 steps) to 18 s (7 steps) on 16 vCPUs (AMD EPYC), summing to 48 s.", "r²SCAN+rVV10 single point with band energies, 3 runs (12 atoms, 20 k-points, cell with vacuum): from 15 s (bands at 51 k-points) to 16 s (bands at 29 k-points) on 16 vCPUs (AMD EPYC), summing to 46 s.", "HSE06 single point with band energies, 2 runs (12 atoms): 20 s (36 k-points, bands at 1 k-point) and 25 s (12 k-points, bands at 2 k-points, cell with vacuum) on 16 vCPUs (AMD EPYC).", "Together these used 44 vCPU-minutes."]}}